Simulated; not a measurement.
{"formula": "MnI2F", "space_group": "P-1", "property": "effective masses", "method": {"name": "r²SCAN+U+rVV10 without spin–orbit coupling or phonons, as the bare bands' conductivity masses, averaged over each edge's carriers at 300 K", "program": "The DFT code and BoltzTraP2 26.3.1", "known_error": "Our tests don't cover masses that fail their checks, or that are from a gap under 0.1 eV."}, "notes": ["These masses can depend strongly on the U, and with the same U two codes differed by a quarter in one of our tests. Real carriers in such a crystal may hop as small polarons, which are left out.", "The remaining notes are on the crystal's structure and ground state.", "In our tests on five chlorides and bromides, the gap in r²SCAN with a U was up to 1.5 eV too narrow. We have tested no fluoride, whose gap may be several eV too narrow.", "r²SCAN+U+rVV10 can choose the wrong magnetic order, or give one to a crystal that really has none."], "caution": "Some of these results are doubtful; see the notes after them.", "structure": {"cell": {"a": 4.808, "b": 6.539, "c": 8.325, "alpha": 101.14, "beta": 106.59, "gamma": 90.51}, "sites": [["Mn", "2i", 0.2241, 0.2511, 0.0002], ["I", "2i", 0.3354, 0.6768, 0.7005], ["I", "2i", 0.3658, 0.1755, 0.7006], ["F", "1a", 0, 0, 0], ["F", "1c", 0, 0.5, 0]], "relaxed_in": "r²SCAN+U+rVV10 (U = 1.7 eV on Mn)", "starting_structure": "a calculated one from the Alexandria database"}, "values": {"electron_mass_mₑ": null, "hole_mass_mₑ": null}, "ground_state": {"method": "r²SCAN+U+rVV10", "program": "dft", "energy_above_hull_meV_per_atom": 128, "magnetic_order": "antiferromagnetic"}, "notes_on_the_results": {"notes": ["Carrier masses, by BoltzTraP2 on the DFT code's bands in r²SCAN+U+rVV10 without spin–orbit coupling, whose gap is 0.08 eV. They are averaged over the carriers in all of a band edge's valleys at 300 K, with one relaxation time. The figures in these notes are only a guide, and aren't given as values.", "Electrons: 0.023 mₑ along b, 3.65 at 24° from the normal to the bc plane and 7.52 at 8° from [10−1], with a harmonic mean of 0.067. Their density-of-states mass, with all bands and valleys, is 1.58 mₑ. At the edge's own wavevector, the next band of its spin lies 0.22 eV higher. Among the states within 0.1 eV of the edge, that vertical distance falls to about 0.02 eV.", "Holes: 0.023 mₑ along b, 4.51 at 6° from the normal to the bc plane and 10.5 at 13° from c, with a harmonic mean of 0.068. Their density-of-states mass, with all bands and valleys, is 2.10 mₑ. At the edge's own wavevector, the next band of its spin lies 0.19 eV lower. Among the states within 0.1 eV of the edge, that vertical distance falls to about 0.01 eV.", "The magnetic cell is twice as large as the crystal's primitive cell. That folds the bands, so the next band can be the same one, brought from another wavevector.", "The interpolation failed our checks on a uniform k-mesh of 120 points, so these masses are from one of 2,310, with any finer points near the band edges.", "With a gap under 0.1 eV the masses are unsure, since a slight error in the levels could close it, or change a light mass greatly.", "These masses aren't settled, since they fail our usual checks: the electrons' and holes' interpolated slopes are too far from the calculated ones.", "The remaining notes are on the crystal's structure and ground state.", "The crystal's structure is within 0.1 Å of space group C2/c.", "The crystal's relaxation began in space group Cm with 4 atoms in the primitive cell, and didn't keep that symmetry."]}, "run_times": {"this_property": ["r²SCAN+U+rVV10 single point with band energies, 43 runs (16 atoms, 210 k-points, spin-polarised): from 57 s (bands at 61 k-points) to 16 min (bands at 515 k-points) on 16 vCPUs, summing to 3.5 h.", "BoltzTraP2, band interpolation and Boltzmann transport (16 atoms, 8 bands, 563 irreducible k-points): 9 s on 4 vCPUs (AMD EPYC).", "BoltzTraP2, band interpolation and Boltzmann transport, 3 runs (16 atoms, 8 bands): from 23 s (1,542 irreducible k-points) to 9.8 min (6,853 irreducible k-points) on 32 vCPUs (AMD EPYC), summing to 12 min.", "Together these used 63 vCPU-hours."]}}